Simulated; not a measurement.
{"formula": "BaPdZnGa2", "space_group": "I-4m2", "property": "orbital make-up of the electronic states", "method": {"name": "r²SCAN, with Löwdin's projections of the states", "program": "our DFT code", "known_error": "In our tests on 61 crystals, our DFT code and VASP agreed within 0.05 eV on a centre and 1 point on a share nine times in ten, but another choice of orbitals often changes a share by 10 to 60% of itself, and typically moves a centre by 0.1 eV, or by 0.3 for an early metal's d and 0.7 for a metal's p."}, "notes": ["Our DFT code projects the states on free atoms' orbitals, made orthogonal by Löwdin's method, and our own script averages over energy, so counts and shares are approximate.", "A shell's centre is the mean energy of the middle 80% of its filled states, over all its element's atoms, and its marks are the means around their 10% and 90% points. Its count includes its share of the bonds, so a formally empty shell has one too.", "In our tests against measurement (in arXiv:1505.05245 and arXiv:2007.11150), r²SCAN put the d states of Zn and Cd 1.6 to 3.2 eV too high.", "Energies are from the Fermi level, and states are counted down to −12 eV, or −17 for Ba 5p, Zn 3d, Ga 4s and Ga 4p. A shell may have gaps between its marks, so its centre is a mean and needn't be a level. Weight in a distant band can pull a mark far out, and the centre too.", "Densities of states are of both spins, and are converged to about 5%, except beside narrow peaks and in dips. Those at the Fermi level are averaged over about 0.1 eV, so beside a steep edge they take in its tail.", "The rest of the states lies in shells that aren't named, such as most elements' outer s, or in no orbital, as between the atoms. Most metals' empty p shells aren't projected on, so their neighbours' counts and shares take in part of that weight.", "The empty d shell of Ba is projected on for the shares, and not for the counts.", "The d shell of Ba is wide enough to take in part of the neighbours' states, so its weight at the Fermi level can be too high.", "These states are calculated without spin–orbit coupling, which would split Ba 5p."], "structure": {"cell": {"a": 4.582, "c": 10.396}, "sites": [["Ba", "2a", 0, 0, 0], ["Pd", "2c", 0, 0.5, 0.25], ["Zn", "2d", 0, 0.5, 0.75], ["Ga", "4e", 0, 0, 0.3635]], "relaxed_in": "r²SCAN", "starting_structure": "a calculated one from the Alexandria database"}, "values": {"filled_shells": {"Ba 5p": {"electrons_per_atom": 5.9, "centre_eV": -13.53, "lower_mark_eV": -13.7, "upper_mark_eV": -12.6}, "Pd 4d": {"electrons_per_atom": 9.4, "centre_eV": -3.11, "lower_mark_eV": -4.2, "upper_mark_eV": -1.9}, "Zn 3d": {"electrons_per_atom": 10.0, "centre_eV": -7.44, "lower_mark_eV": -7.8, "upper_mark_eV": -7.0}, "Ga 4s": {"electrons_per_atom": 1.5, "centre_eV": -6.23, "lower_mark_eV": -8.2, "upper_mark_eV": -1.6}, "Ga 4p": {"electrons_per_atom": 2.6, "centre_eV": -2.41, "lower_mark_eV": -6.8, "upper_mark_eV": -0.4}}, "states_at_the_fermi_level_per_eV_per_atom": 0.39, "mean_states_per_eV_per_atom_in_ranges_from_the_fermi_level": {"−1.5 to 0 eV": 0.48, "−0.3 to 0 eV": 0.38, "0 to 0.3 eV": 0.52, "0 to 1.5 eV": 0.43}, "shares_at_the_fermi_level_percent": {"Ga 4p": 49, "Ba 5d": 24, "Pd 4d": 12, "Ga 4s": 6, "Zn 3d": 1, "the rest": 9}, "states_at_the_fermi_level_per_eV_per_atom_of_its_element": {"Ba 5d": 0.47, "Pd 4d": 0.24, "Zn 3d": 0.014, "Ga 4s": 0.056, "Ga 4p": 0.48}}, "ground_state": {"method": "r²SCAN", "program": "our DFT code", "energy_above_hull_meV_per_atom": 56, "magnetic_order": "none"}, "notes_on_the_results": {"notes": ["Within 1.5 eV of the Fermi level the density of states, per eV and atom and averaged over about 0.1 eV, is highest (0.73) at +0.30 eV. It stays above half of that from −1.48 to +0.93 eV. Within 1.5 eV of the Fermi level it is lowest (0.27) at the upper end of that range."]}, "run_times": {"this_property": ["Our DFT code, r²SCAN single point with density of states, 2 runs (5 atoms, 9×9×9 k-mesh, 16×16×16 k-mesh for the density of states): 60 to 70 s each on 4 vCPUs (AMD EPYC).", "Of these, the runs added for the analysis of the shells (methods run: r²SCAN) used 4.0 vCPU-minutes.", "Of these, the runs added for the analysis of the Fermi level (methods run: r²SCAN) used 4.7 vCPU-minutes.", "A calculation may also rest on runs that weren't added for it."]}}